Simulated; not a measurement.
{"title": "PF₃ breaking its P–F bond, on bare wurtzite ZnO(10-10)", "sort": "an etchant's dissociation", "process": "chemical etching, by neutral molecules or atoms in a vacuum, with no ions, light or solvent", "equation": "the surface + PF₃(g) → F (on 2 Zn) + PF₂ (on 1 O and 1 Zn)", "notation": "A star marks an atom that is bound to the rest of the solid, a dot a dangling bond, and (g) one molecule or atom in the gas.", "surface": "bare wurtzite ZnO(10-10).", "molecules": ["PF₃, phosphorus trifluoride"], "series": [{"series": "A molecule breaks one of its bonds on a bare surface (the surface: bare wurtzite ZnO(10-10))", "what_changes": "the etchant", "here": "PF₃"}, {"series": "A molecule breaks one of its bonds on a bare surface (the etchant: PF₃)", "what_changes": "the surface and its site", "here": "bare wurtzite ZnO(10-10)"}], "method": {"slab": "The slab was cut from the bulk crystal, with 4 bilayers, of which the lowest 2 are held. Its back is bare and relaxed. For this record DFT relaxed all but the 64 held atoms of the slab's 128 (Zn₆₄O₆₄), in a periodic cell of 12.90 by 10.39 Å at 90° (1.34 nm²) that is 25 Å high. The cell's sides and the held atoms' places were set beforehand, with our DFT code, another plane-wave PAW code.", "dft": "Plane-wave PAW DFT in VASP 6.6.1, with a cutoff of 500 eV, the Γ point alone, Gaussian smearing of 0.01 eV and a dipole correction. Each gas is one molecule in a box, at the same cutoff. The PAW datasets are VASP's F_GW_new, O_GW_new, P_h and Zn_GW, whose projectors are applied in real space on slabs. Structures were converged on r²SCAN+rVV10's own forces, to 0.03 eV/Å unless a doubt says otherwise, by our optimiser, in which a learned potential only chooses the next point. Each energy is then a single point from a fresh start, with its total moment held at a whole number. Where a closed shell on a slab had orbitals that polarise easily, or a narrow gap, a start with opposed moments was tried too, and a triplet if that won, if the gap was narrow or, in r²SCAN+rVV10, if one atom had filled and empty levels close together. A molecule with a small gap was tried at other total moments. Other methods began from r²SCAN+rVV10's moments, and on a slab kept an open shell's total. The lowest state is given, and that search can miss a lower one. The values in HSE06-D3(BJ), rev-vdW-DF2 and RPBE are such single points on r²SCAN+rVV10's structures, and not those methods' own minima or saddles. RPBE has no dispersion term, so can put a state that dispersion binds, as it does a large adsorbed molecule, far too high. Short launches in RPBE start each run, seed its spins, and print the charges of r²SCAN+rVV10's orbitals, which they then hold still. Their energies and forces, of which VASP can warn, aren't used. HSE06's exact exchange is on VASP's coarser grid (PRECFOCK = Fast), which by an estimate puts about 1% of such cases off by 0.02 to 0.05 eV, or over 10% of a small value.", "search": "Paths were searched with the potential PET-MAD (PET-MAD-S 1.6, learned from r²SCAN without spin), with D3(BJ) added. From 3 choices of reacting atoms it relaxed 112 poses with the bonds half made, tried to climb from 17 of them to saddles, and drove the bonds from 10 other starts, and found 11 paths, repeats included. 5 of the lowest paths were then tried in DFT. The record gives one that runs downhill from the gas if there is one, and otherwise the lowest, preferring those without side reactions. Each saddle has a negative curvature in DFT, and was followed down on both sides. A lower path, or another reaction altogether, may exist. Any barrier between the gas and the path's start wasn't searched for in DFT. Beside those counts, a second search from 40 new starts, with another learned potential, offered DFT two further paths. The lowest product was sought from poses of the whole gas, and then by 201 relaxations in another learned potential, with the fragments set down at random sites or as in like cases' products. DFT relaxed 4 of the forms that those searches gave. The times that are listed leave out those searches' runs on the potentials.", "zero_point_terms": "They are harmonic, from the vibrations of 10 atoms at and around the reacting bonds, with all the others held. DFT's are from central differences of 0.03 Å, which soften the turning of an X–H, so that a free H₂'s or HF's reads up to about 200i cm⁻¹. "}, "known_errors": ["This sort of step hasn't been checked against measurements. Where 17 saddles from the same search were set against experiments, mostly for small molecules on silicon and metals, r²SCAN+rVV10's energy from the gas was off by 0.38 eV on average (70% of their mean size), and too low in 16. These checks, and any counts of repeated searches, are from calculations in our DFT code, another code. The quickest 26 of 28 steps that were searched afresh in both codes had the same sort of outcome, though in one a search found only a part of the path. Their r²SCAN+rVV10 barriers and other energies differed by a mean 0.018 eV (under 2%), and by at most 0.05 eV but for two reaction energies (0.13 and 0.28 eV), whose searches probably found different products. The other 2 weren't compared.", "In a random 44 steps with a whole barrier, a harder search from another seed moved that by a mean 0.04 eV (3%), and lowered no highest saddle by over 0.05 eV, but in two it found only a barrier 0.3 or 0.5 eV (5 or 48%) higher. Of eight with a partial or stray path, it lowered one by 1.05 eV (75% of those barriers' mean). Of 11 with no barrier, it gave a saddle in one. ", "Energies are electronic ones, extrapolated to no smearing, with no zero-point, thermal or entropy terms and no spin–orbit coupling. They hold for this slab and coverage, and the slab's size wasn't varied for this case.", "The usual search tries only some starts, at nearby pairs of sites, so for a dissociation it can miss a much easier route, such as an attack from another side or by a farther atom."], "doubts": ["Some of these results are doubtful; see the notes after them."], "reacting_bonds": {"mechanism_searched": "One P–F bond parts. The halves were drawn towards open atoms of the surface, but are free to end anywhere, or to part further.", "site_and_mechanism": "with F drawn to Zn and P to O", "bonds_to_break": ["F130–P129"], "pairs_that_the_search_drew_together": ["Zn113–F130", "O121–P129"]}, "outcome": "One saddle was found on the path. The lowest product found with no other bond of the gas parted is another form of F (on 2 Zn) + PF₂ (on 1 O and 1 Zn).", "values": [{"quantity": "barrier, for a later part of the step", "definition": "The energy of the saddle less that of the path's start.", "eV": {"r²SCAN+rVV10": 0.03, "HSE06-D3(BJ)": 0.07, "rev-vdW-DF2": 0.05, "RPBE": 0.02}, "agreement": "The slab's 3 methods with dispersion span 0.04 eV.", "zero_point_term_to_add_eV": {"r²SCAN+rVV10": 0.0}}, {"quantity": "saddle's energy from the gas, for a later part of the step", "definition": "The energy of the saddle less that of the reactants apart. It's negative where the saddle lies below the gas's level.", "eV": {"r²SCAN+rVV10": -1.56, "HSE06-D3(BJ)": -1.48, "rev-vdW-DF2": -1.31, "RPBE": -0.61}, "agreement": "The slab's 3 methods with dispersion agree on the sign, and span 0.25 eV, or 16% of r²SCAN+rVV10's value. RPBE, without dispersion, has the same sign as r²SCAN+rVV10.", "zero_point_term_to_add_eV": {"r²SCAN+rVV10": 0.0}}, {"quantity": "reverse barrier, for a part of the step", "definition": "The energy of the saddle less that of the path's end.", "eV": {"r²SCAN+rVV10": 0.05, "HSE06-D3(BJ)": 0.03, "rev-vdW-DF2": 0.02, "RPBE": 0.05}, "agreement": "The slab's 3 methods with dispersion span 0.03 eV.", "zero_point_term_to_add_eV": {"r²SCAN+rVV10": 0.0}}, {"quantity": "reaction energy", "definition": "The energy of the path's end less that of the reactants apart. It's negative where the step releases energy. The product is the minimum in which this path ends, and may not be the lowest.", "eV": {"r²SCAN+rVV10": -1.61, "HSE06-D3(BJ)": -1.52, "rev-vdW-DF2": -1.33, "RPBE": -0.66}, "agreement": "The slab's 3 methods with dispersion agree on the sign, and span 0.28 eV, or 17% of r²SCAN+rVV10's value. RPBE, without dispersion, has the same sign as r²SCAN+rVV10.", "zero_point_term_to_add_eV": {"r²SCAN+rVV10": 0.01}}, {"quantity": "reaction energy to the lowest product found", "definition": "The energy of the same bond's splitting, to the lowest product of a separate search over sites and conformers, which a learned potential proposed and DFT relaxed. No path to that product was calculated. This case's series take this value. In it P129 is bonded to O122, F132, F131 and Zn114; F130 is bonded to Zn113 and Zn115. The lowest product also has Zn114–O121 formed, and Zn114–O122 parted, which its energy includes.", "eV": {"r²SCAN+rVV10": -1.82, "HSE06-D3(BJ)": -1.75, "rev-vdW-DF2": -1.41, "RPBE": -0.95}, "agreement": "The slab's 3 methods with dispersion agree on the sign, and span 0.41 eV, or 23% of r²SCAN+rVV10's value. RPBE, without dispersion, has the same sign as r²SCAN+rVV10."}], "states": {"about": "All of these are r²SCAN+rVV10's, unless a key names another method. An atom's number is its place in the cell, and a bonded neighbour is any atom within about 1.3 times the sum of the covalent radii, which at a saddle can be a mere contact. Energies count from the surface before the step, with any arriving gas far away. An imaginary wavenumber is from DFT's curvature along a direction that the optimiser's model gave, so its size is roughly a lower limit. A slab's gap and edges are those of the whole thin slab at its k-points, surface states and underside included, so they aren't the material's own. Where a molecule has no bound empty level, its LUMO is a state of its box. The dipole is the whole cell's, and is positive where its positive end is on top. Bader's charges are from VASP's smooth valence density, in basins that critic2 found, and in tests lay up to 0.23 e from those of our DFT code (about 6% of Si's, and 10% of H's). ", "in_order": [{"state": "the surface before the step", "is": "a minimum", "bonded_neighbours_Å": {"Zn113": "O121 1.84, O107 1.91, O105 1.91", "O121": "Zn113 1.84, Zn99 1.91, Zn97 1.91"}, "bader_charges_e": {"Zn113": 1.22, "O121": -1.22}, "gap_eV": {"r²SCAN+rVV10": 1.23, "HSE06-D3(BJ)": 2.51}, "band_edges_from_the_vacuum_eV": {"r²SCAN+rVV10": {"highest_filled": -5.91, "lowest_empty": -4.68}, "HSE06-D3(BJ)": {"highest_filled": -6.72, "lowest_empty": -4.21}}, "dipole_e_Å": -0.02}, {"state": "the arriving gas", "is": "a molecule of PF₃", "lengths_Å": {"F130–P129": 1.57}, "bonded_neighbours_Å": {"P129": "F130 1.57, F131 1.57, F132 1.57", "F130": "P129 1.57"}, "bader_charges_e": {"P129": 2.4, "F130": -0.8}, "homo_lumo_gap_eV": {"r²SCAN+rVV10": 7.1, "HSE06-D3(BJ)": 8.04}}, {"state": "the adsorbed complex", "is": "a minimum off the path, the lowest that was found with the gas whole, which may lie at another site", "energy_eV": -0.65, "lengths_Å": {"F130–P129": 1.55, "P129–Zn113": 2.43, "P129–O121": 2.78}, "other_bonds_since_the_reactants": "Zn113–P129 formed"}, {"state": "the path's start", "is": "a minimum", "energy_eV": -1.59, "lengths_Å": {"F130–P129": 2.09, "Zn113–F130": 1.88, "O121–P129": 1.63}, "bonded_neighbours_Å": {"Zn113": "F130 1.88, O107 1.91, O105 1.92, O121 2.25", "O121": "P129 1.63, Zn99 2.06, Zn97 2.06, Zn113 2.25", "P129": "F132 1.58, F131 1.80, F130 2.09, O121 1.63", "F130": "Zn113 1.88, P129 2.09"}, "bader_charges_e": {"Zn113": 1.33, "O121": -1.43, "P129": 2.31, "F130": -0.73, "sum over the atoms from the gas": -0.03}, "gap_eV": {"r²SCAN+rVV10": 1.28, "HSE06-D3(BJ)": 2.56}, "dipole_e_Å": -0.37, "other_bonds_since_the_reactants": "Zn114–F131 formed, and Zn113–O121 parted"}, {"state": "the saddle", "is": "a saddle", "energy_eV": -1.56, "lengths_Å": {"F130–P129": 2.41, "Zn113–F130": 1.86, "O121–P129": 1.61}, "bonded_neighbours_Å": {"Zn113": "F130 1.86, O107 1.90, O105 1.95, O121 2.29", "O121": "P129 1.61, Zn99 2.06, Zn97 2.08, Zn113 2.29", "P129": "F132 1.58, F131 1.72, O121 1.61", "F130": "Zn113 1.86"}, "bader_charges_e": {"Zn113": 1.33, "O121": -1.44, "P129": 2.33, "F130": -0.74, "sum over the atoms from the gas": -0.03}, "gap_eV": {"r²SCAN+rVV10": 1.28, "HSE06-D3(BJ)": 2.56}, "dipole_e_Å": -0.31, "other_bonds_since_the_reactants": "Zn114–F131 formed, and Zn113–O121 parted"}, {"state": "the path's end", "is": "a minimum", "energy_eV": -1.61, "lengths_Å": {"F130–P129": 2.79, "Zn113–F130": 1.92, "O121–P129": 1.6}, "bonded_neighbours_Å": {"Zn113": "O107 1.91, O105 1.94, O121 2.24, F130 1.92", "O121": "P129 1.60, Zn99 2.10, Zn97 2.12, Zn113 2.24", "P129": "F132 1.58, F131 1.67, O121 1.60", "F130": "Zn113 1.92, Zn119 2.13"}, "bader_charges_e": {"Zn113": 1.33, "O121": -1.44, "P129": 2.34, "F130": -0.75, "sum over the atoms from the gas": -0.03}, "gap_eV": {"r²SCAN+rVV10": 1.27, "HSE06-D3(BJ)": 2.55}, "dipole_e_Å": -0.2, "other_bonds_since_the_reactants": "Zn114–F131 and Zn119–F130 formed, and Zn113–O121 parted"}]}, "structures": {"about": "Positions in Å of the reacting groups and the atoms that hold them, with the vacuum along +z. The minima and saddles are r²SCAN+rVV10's. The slab is periodic in its plane, so two bonded atoms may be printed a cell apart.", "the path's start": "Zn97 -0.08 5.21 14.39; Zn99 3.30 5.20 14.46; O105 0.02 1.95 14.37; O107 3.23 1.95 14.39; Zn113 1.62 2.35 15.34; Zn114 1.62 7.93 15.25; Zn119 -1.58 2.74 15.03; O121 1.59 4.60 15.44; P129 1.38 4.86 17.03; F130 1.42 2.77 17.16; F131 1.59 6.64 16.83; F132 2.87 4.78 17.53", "the saddle": "Zn97 -0.10 5.19 14.34; Zn99 3.31 5.21 14.44; O105 0.01 1.92 14.28; O107 3.20 1.98 14.44; Zn113 1.58 2.34 15.36; Zn114 1.65 7.94 15.19; Zn119 -1.47 2.72 15.17; O121 1.58 4.62 15.41; P129 1.27 4.99 16.95; F130 0.61 2.67 16.91; F131 1.88 6.59 16.84; F132 2.59 4.44 17.62", "the path's end": "Zn97 -0.15 5.17 14.32; Zn99 3.30 5.21 14.44; O105 -0.02 1.92 14.19; O107 3.16 2.01 14.48; Zn113 1.49 2.35 15.33; Zn114 1.63 7.98 15.12; Zn119 -1.42 2.67 15.33; O121 1.56 4.59 15.44; P129 1.25 5.04 16.95; F130 0.17 2.48 16.73; F131 1.92 6.57 16.85; F132 2.51 4.39 17.66"}, "notes_on_the_results": {"doubts": ["The path starts from an adduct, with O121–P129 formed already. No saddle was located for that, and any adsorption energy may be an adduct's."]}, "run_times": ["search for the step's paths with the learned potential PET-MAD and D3(BJ) (132 atoms): 3,895 s on 16 vCPUs (AMD EPYC).", "starts for a second search with the learned potential PET-MAD and D3(BJ) (132 atoms): 435 s on 8 vCPUs (AMD EPYC).", "searches for saddles and their ends with a learned potential, and not DFT (132 atoms): 74 s on one shared H100.", "single points on a second search's paths with the learned potential PET-MAD and D3(BJ) (132 atoms): 111 s on 4 vCPUs (AMD EPYC).", "r²SCAN+rVV10 relaxation in VASP, with the learned potential PET-MAD choosing the steps, 8 runs (128 to 132 atoms): 710 to 2,218 s each on 32 vCPUs (AMD EPYC, Intel Xeon).", "r²SCAN+rVV10 single point in VASP, after a rough start in RPBE, 11 runs (128 to 132 atoms): 539 to 1,111 s each on 32 vCPUs (AMD EPYC, Intel Xeon).", "r²SCAN+rVV10 relaxation of a molecule in VASP, with the learned potential PET-MAD choosing the steps (4 atoms): 199 s on 8 vCPUs (Intel Xeon).", "r²SCAN+rVV10 single point of a molecule in VASP, after a rough start in RPBE (4 atoms): 167 s on 8 vCPUs (AMD EPYC).", "r²SCAN+rVV10 search for saddles and their ends in VASP, with the learned potential PET-MAD choosing the steps (132 atoms): 8,242 s on 32 vCPUs (AMD EPYC).", "rev-vdW-DF2 single point in VASP, after a rough start in RPBE, 5 runs (128 to 132 atoms): 548 to 774 s each on 16 vCPUs (AMD EPYC, Intel Xeon).", "RPBE single point in VASP, after a rough start in RPBE, 5 runs (128 to 132 atoms): 487 to 2,104 s each on 16 vCPUs (AMD EPYC).", "HSE06-D3(BJ) single point in VASP, after a rough start in RPBE, 5 runs (128 to 132 atoms): 1,227 to 2,443 s each on 32 vCPUs (AMD EPYC, Intel Xeon).", "rev-vdW-DF2 single point of a molecule in VASP, after a rough start in RPBE (4 atoms): 34 s on 8 vCPUs (AMD EPYC).", "RPBE single point of a molecule in VASP, after a rough start in RPBE (4 atoms): 20 s on 8 vCPUs (AMD EPYC).", "HSE06-D3(BJ) single point of a molecule in VASP, after a rough start in RPBE (4 atoms): 28 s on 8 vCPUs (AMD EPYC).", "r²SCAN+rVV10 force constants by finite differences in VASP, 4 runs (128 to 132 atoms): 10,269 to 17,317 s each on 32 vCPUs (AMD EPYC).", "r²SCAN+rVV10 force constants by finite differences in VASP (4 atoms): 601 s on 8 vCPUs (AMD EPYC)."]}